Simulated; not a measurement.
{"formula": "Mg2MnPd9", "space_group": "P4/mmm", "property": "relaxed structure and formation energy", "method": {"name": "r²SCAN", "program": "dft", "known_error": "On magnetic metals in our tests, it missed measured formation enthalpies by 0.08 eV per atom and volumes by 2% on average. Its competing phases and elements may have used any of our builds. Put on one zero, their energies agreed within 0.13 meV per atom in nine of ten, but about one magnetic run in fifty ended in another state."}, "notes": ["A learned potential took the relaxation's first steps, and DFT finished it. No distortion of lower symmetry was looked for, except any that an order of spins or orbitals brings, so the crystal may be unstable against one.", "The hull is built from a list of measured and predicted phases of these elements, in the same method. Most of those were relaxed by a learned potential and then loosely by DFT, which in a few left the potential's cell as it was.", "In our tests the cohesive energies of 22 transition metals missed by 0.4 eV per atom on average, and a compound carries its elements' errors in proportion.", "The states at the Fermi level are averaged over about 0.1 eV.", "A label such as Pd1 counts that element's sites, in the structure's order.", "The formation energy is relative to hcp Mg, antiferromagnetic δ-Mn (lower in r²SCAN than its usual form) and fcc Pd (ferromagnetic in r²SCAN, unlike the real metal; the moments lower that metal by about 10 meV per Pd atom).", "Our list of phases has no other structure of this formula, so none was compared.", "r²SCAN can give a metal moments that are too large, or that the real one lacks, and can choose the wrong order."], "values": {"formation_energy_eV_per_atom": -0.428, "energy_above_hull_meV_per_atom": 7, "cohesive_energy_eV_per_atom": 4.06, "band_gap_eV": 0.0, "states_at_fermi_level_per_eV_per_atom": 0.93, "unenhanced_sommerfeld_coefficient_mJ_per_K2_per_mol_of_atoms": 2.19, "density_g_per_cm3": 9.75, "volume_Å3_per_atom": 15.07, "magnetic_order": "antiferromagnetic", "kind_of_order_is_decided_in_this_method": true, "net_moment_μB_per_formula_unit": 0.0, "dimensions_of_bonding": 3, "is_polar": false, "nearest_neighbours_Å": {"Mn–Pd": 2.75, "Pd–Pd": 2.75, "Mg–Pd": 2.77}, "neighbours": {"Mg": "12 Pd (4 at 2.77, 4 at 2.78 and 4 at 2.79 Å) [cuboctahedron]", "Mn": "12 Pd (8 at 2.75 and 4 at 2.77 Å) [cuboctahedron]", "Pd1": "8 Pd at 2.75 Å and 4 Mn at 2.77 Å [cuboctahedron]", "Pd2": "8 Pd (4 at 2.77 and 4 at 2.78 Å) and 4 Mg at 2.78 Å [cuboctahedron]", "Pd3": "4 Mg at 2.77 Å and 8 Pd at 2.78 Å [cuboctahedron]", "Pd4": "2 Mn at 2.75 Å, 8 Pd (2 at 2.75, 4 at 2.77 and 2 at 2.78 Å) and 2 Mg at 2.79 Å [cuboctahedron]"}, "shortest_distances_of_other_pairs_Å": {"Mg–Mn": 3.92, "Mg–Mg": 3.92, "Mn–Mn": 3.92}, "lowest_mixture_of_other_formulas": [{"formula": "MgPd3", "space_group": "I4/mmm", "share_of_atoms": 0.667, "formation_energy_eV_per_atom": -0.471, "structure_is_from": "the Materials Project"}, {"formula": "MnPd3", "space_group": "I4/mmm", "share_of_atoms": 0.333, "formation_energy_eV_per_atom": -0.364, "structure_is_from": "the Materials Project"}], "energy_above_that_mixture_meV_per_atom": 7}, "structure": {"cell": {"a": 3.919, "c": 11.772}, "sites": [["Mg", "2g", 0, 0, 0.3328], ["Mn", "1a", 0, 0, 0], ["Pd", "1c", 0.5, 0.5, 0], ["Pd", "2e", 0, 0.5, 0.5], ["Pd", "2h", 0.5, 0.5, 0.3319], ["Pd", "4i", 0, 0.5, 0.1641]], "relaxed_in": "r²SCAN", "before_relaxation": {"source": "a calculated one from the Alexandria database", "space_group": "P4/mmm", "cell": {"a": 3.951, "c": 11.869}, "sites": [["Mg", "2g", 0, 0, 0.3331], ["Mn", "1a", 0, 0, 0], ["Pd", "1c", 0.5, 0.5, 0], ["Pd", "2e", 0, 0.5, 0.5], ["Pd", "2h", 0.5, 0.5, 0.3314], ["Pd", "4i", 0, 0.5, 0.163]]}}, "notes_on_the_results": {"notes": ["The relaxed crystal is itself among the listed phases, one from Alexandria."]}, "run_times": {"relaxation_and_ground_state": ["The learned potential PET-OMat, first guess at the structure, which DFT may not use (12 atoms): 8 s on 4 vCPUs (AMD EPYC).", "r²SCAN single point, 5 runs (12 atoms, spin-polarised): from 10 s (50 k-points) to 19 s (256 k-points, light settings) on 4 vCPUs (AMD EPYC), summing to 84 s.", "r²SCAN single point, 9 runs (spin-polarised): from 15 s (24 atoms, 100 k-points, light settings) to 60 s (48 atoms, 64 k-points, light settings) on 16 vCPUs (AMD EPYC), summing to 3.8 min.", "r²SCAN relaxation, 2 runs (spin-polarised): 15 s (12 atoms, 196 k-points, 5 steps) and 68 s (24 atoms, 324 k-points, 4 steps) on 16 vCPUs (AMD EPYC).", "r²SCAN single point with band energies (24 atoms, 324 k-points, bands at 77 k-points, spin-polarised): 61 s on 16 vCPUs (AMD EPYC).", "Together these used 1.8 vCPU-hours."]}}